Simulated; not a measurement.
{"formula": "SrSe2", "space_group": "Pnma", "property": "electric field gradients and quadrupole couplings", "method": {"name": "r²SCAN+rVV10", "program": "dft", "known_error": "In our tests on 74 crystals, 83 quadrupole couplings of various elements lay typically 10% from the measured ones, and within 25% four times in five, though small ones can be far off."}, "notes": ["The gradients are for atoms at rest. Vzz is the tensor's principal value of largest size. A coupling is the size of eQVzz/h, for the isotope's tabulated quadrupole moment Q (Stone, IAEA, INDC(NDS)-0833, 2021). A site's number counts its element's sites in the structure's order."], "caution": "Some of these results are doubtful; see the notes after them.", "structure": {"cell": {"a": 7.413, "b": 4.055, "c": 10.375}, "sites": [["Sr", "4c", 0.1822, 0.25, 0.1502], ["Se", "4c", 0.0976, 0.25, 0.4577], ["Se", "4c", 0.1364, 0.25, 0.8432]], "relaxed_in": "r²SCAN+rVV10", "starting_structure": "a calculated one from the Alexandria database"}, "values": {"sites": {"Sr": {"Vzz_1e21_V_per_m2": -1.81, "asymmetry": 0.37, "Vzz_axis": "at 65° to its shortest bond (to Se)", "isotope": "87Sr", "quadrupole_coupling_size_MHz": 13.3, "highest_NQR_line_MHz": 2.2}, "Se1": {"Vzz_1e21_V_per_m2": -51.4, "asymmetry": 0.22}, "Se2": {"Vzz_1e21_V_per_m2": -9.58, "asymmetry": 0.96}}}, "ground_state": {"method": "r²SCAN+rVV10", "program": "dft", "energy_above_hull_meV_per_atom": 73, "magnetic_order": "none"}, "notes_on_the_results": {"notes": ["Where the asymmetry is near 1, Vzz's sign and axis say little.", "The remaining notes are on the crystal's structure and ground state.", "Another structure of this formula, one built by analogy in space group I4/mcm, lies 67 meV per atom below the crystal.", "At its size, the gap in r²SCAN+rVV10 is typically 20 to 40% too narrow, by our tests, and can be under half the real one."]}, "run_times": {"this_property": ["r²SCAN+rVV10 single point with electric field gradients (12 atoms, 126 k-points): 29 s on 4 vCPUs (Intel Xeon)."]}}